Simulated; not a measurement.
{"formula": "MgHgO2", "space_group": "R-3m", "property": "point defect", "of": {"defect": "interstitial Hg"}, "method": {"name": "r²SCAN supercell at one k-point, searched from several starting structures in PBEsol, relaxed in VASP, given its energies by single points in our DFT code, corrected for its size, and set against HSE06's band edges", "program": "VASP 6.6.1 for the supercells' structures, with our DFT code for their energies, our DFT code for the band edges and the permittivity, and pydefect 0.10.1 for the correction", "known_error": "This sort of defect wasn't checked systematically, but donors' levels deeper than 0.1 eV were 0.4 eV from measured ones on average, and anion vacancies' 0.6 eV; formation energies were 0.5 eV off for Schottky and Frenkel pairs, nearly all in halides, and a like calculation of neutral oxygen vacancies was 0.8 eV off. All those tests but the oxygen vacancies' had VASP's energies for the supercells, and not our DFT code's. The cells weren't relaxed again in our DFT code, which would usually change the energies only slightly. A capture's relaxation and emission peak are more sensitive to that."}, "notes": ["Charges from +2 to −2 were calculated, in a supercell of 64 atoms whose images lie 9.5 Å apart. There, at one mean-value k-point, away from Γ, VASP relaxed twelve defect structures with PBEsol, and then, with r²SCAN, the best at each charge that the defect held. A relaxation stops, often at its first step in the second functional, once it is predicted to gain under 4 meV more in the first or 8 meV in the second, and that gain is counted. One that runs out of steps may have up to 50 meV left. The size correction (after Kumagai and Oba) uses a static permittivity of 7.3 to 9.9 by axis.", "The remaining notes are on the crystal's structure and ground state.", "The gap in r²SCAN is typically 20 to 30% too narrow, by our tests.", "With spin–orbit coupling a gap in r²SCAN is usually too narrow, so it needn't be nearer the real one than the gap without."], "caution": "Some of these results are doubtful; see the notes after them.", "structure": {"cell": {"a": 3.199, "c": 18.042}, "sites": [["Mg", "3a", 0, 0, 0], ["Hg", "3b", 0, 0, 0.5], ["O", "6c", 0, 0, 0.3905]], "relaxed_in": "r²SCAN", "starting_structure": "a calculated one, made by putting other elements into a structure from the Materials Project or the Crystallography Open Database and relaxing it with the learned potential PET-OMat"}, "values": {"host_band_gap_eV": 3.21, "stable_charges": [2, 1, 0, -1], "transition_levels": [{"charges": "+2/+1", "above_valence_band_eV": 2.12, "below_conduction_band_eV": 1.09}, {"charges": "+1/0", "above_valence_band_eV": 2.35, "below_conduction_band_eV": 0.86}, {"charges": "0/-1", "above_valence_band_eV": 2.87, "below_conduction_band_eV": 0.35}], "formation_energy_with_fermi_level_at_valence_band_top_eV": {"+2": 1.11, "+1": 3.23, "0": 5.58, "-1": 8.45, "-2": 11.92}, "formation_energy_with_fermi_level_in_mid_gap_eV": 4.32, "growth_for_these_energies": {"chemical_potentials_from_elements_at_0_K_eV": {"Hg": 0.0}, "in_equilibrium_with": ["elemental Hg", "solid MgO from the Materials Project"]}, "unpaired_electrons": {"+2": 0, "+1": 1, "0": 0, "-1": 1}, "capture_of_a_carrier": {"charge_before": 1, "captures": "hole", "zero_phonon_line_eV": 2.12, "relaxation_energy_eV": 0.59, "mean_phonon_energy_meV": 44, "huang_rhys_factor": null, "classical_barrier_to_nonradiative_capture_eV": null, "emission_peak_if_radiative_eV": 1.53, "emission_width_at_300_K_eV": 0.46}}, "ground_state": {"method": "r²SCAN", "program": "our DFT code", "energy_above_hull_meV_per_atom": 0, "magnetic_order": "none"}, "notes_on_the_results": {"notes": ["Aligned by the mean electrostatic potential, HSE06's valence-band top lies 0.79 eV below r²SCAN's, and its conduction-band bottom 0.02 eV above r²SCAN's, whose gap is 2.40 eV with the supercell's settings. These values leave out spin–orbit coupling, which narrows the ground state's gap by 0.13 eV. Unless it is said below, a deep level stays put while those edges move, so its depth changes by that edge's shift.", "The formation energies and levels are from single points in our DFT code with r²SCAN, at the same k-point, on the structures that VASP relaxed: the perfect cell's and the defect's at charges of +2, +1, 0, −1 and −2. The elements' energies are our DFT code's too, as the chemical potentials are. The structures, the spins, the orbitals that decide which states count and the relaxation that follows a capture are VASP's. So are r²SCAN's own gap and band edges above.", "At a charge of +2, it has 3 O at 2.06 to 2.43 Å, and one Mg atom has moved 0.9 Å away from it. At a charge of +1, with one unpaired electron and 69% of the atoms' spin on two O and one Hg, it has 3 O at 2.21 to 2.65 Å, 1 Mg at 2.57 Å and 2 Hg at 2.66 Å. At a charge of 0, it has 3 O at 2.35 Å and 3 Hg at 2.59 Å. At a charge of −1, with one unpaired electron and 45% of the atoms' spin on two Hg and two O, it has 1 O at 2.08 Å, and one Hg atom has moved 1.3 Å away from it.", "By these energies the crystal can't form from O₂ at 1000 K and 1 bar (−1.10 eV for O), so the growth that needs the least of that gas is taken, whether or not it is the best.", "At a charge of +1 the defect can capture a hole from the valence-band top, which frees 2.12 eV. The atoms then move, by 4.4 amu^½ Å in mass-weighted distance, and give 0.59 eV to phonons, so the emission peaks at 1.53 eV. Of that relaxation, 0.10 eV is the correction for the cell's size, mostly for the ions' polarisation beyond it. The motion and its forces are only those within the cell. By the forces that set off that motion, the phonons' mean energy is 44 meV. That makes the band 0.38 eV wide at half its height in the cold, and 0.46 eV at 300 K. The classical barrier to capture and the Huang–Rhys factor are too sensitive to the small forces that were left on the initial structure to be given. Any error in HSE06's gap passes into these energies. Stiff modes rule the phonons' mean energy, so a Huang–Rhys factor made from it would be a lower bound. In our tests in GaN, this method's emission peaks were 0.15 to 0.9 eV too low.", "At a charge of −2, where it isn't stable, the last carriers may be the band's own, which only so small a cell holds near the defect. The charge +1 is stable by only 0.11 eV, which is within this method's error, so it may not be stable at all. Each charge's spin was chosen at a k-point that splits degenerate levels, and in PBEsol unless another came close there, so a higher one may be the true one. Only its likeliest places were calculated, so a lower one may have been missed. Only the nearest neighbours are listed, so longer bonds may be left out. HSE06 often makes so wide a gap too narrow, by a few tenths of an eV or, in the widest, by over 2 eV, so levels may lie further from one edge or both than is given, and one just inside the true gap may be missed. The edges' error also passes into the formation energies of charged states, and of those with a shallow or localised carrier."]}, "run_times": {"this_property": ["Our DFT code, r²SCAN single point, 7 runs: from 3 s (4 atoms, 196 k-points) to 51 s (65 atoms, 1 k-point, spin-polarised, charged cell) on 4 vCPUs, summing to 3.9 min.", "Our DFT code, HSE06 single point with band energies (4 atoms, 196 k-points, bands at 3 k-points): 15 s on 16 vCPUs (Intel Xeon).", "Our DFT code, r²SCAN single point with band energies (4 atoms, 432 k-points, bands at 4 k-points): 4 s on 4 vCPUs (Intel Xeon 6975P-C).", "Our DFT code, r²SCAN DFPT Γ-point phonons, permittivity and Born charges with their ground state (4 atoms, 338 k-points, further k-points of its own for the field's response): 25 s on 4 vCPUs (Intel Xeon 6975P-C).", "pydefect, finite-size charge corrections, 17 runs: 2 to 3 s each on 4 vCPUs (AMD EPYC), summing to 39 s.", "Its runs, timed or not, include those on the perfect crystal, and any on an element, but not those behind its hull of competing phases."]}}